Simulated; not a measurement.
{"formula": "YSF", "space_group": "C2/m", "property": "effective masses", "method": {"name": "r²SCAN without spin–orbit coupling or phonons, as the bare bands' conductivity masses, averaged over each edge's carriers at 300 K", "program": "The DFT code and BoltzTraP2 26.3.1", "known_error": "In our tests against HSE06 with spin–orbit coupling, r²SCAN's mean masses were 8% off for the electrons of 12 semiconductors and 13% off for the holes of nine, which were mostly too light."}, "notes": ["A carrier's mass is the harmonic mean over directions.", "The distance to the next band is the least at one k-point, among the states within 0.1 eV of the edge.", "Coordinates of k are in the reciprocal axes of the conventional cell.", "The remaining notes are on the crystal's structure and ground state.", "The gap in r²SCAN is typically 20 to 30% too narrow, by our tests."], "caution": "The crystal's structure or ground state is in some doubt; see the notes after the results.", "structure": {"cell": {"a": 9.191, "b": 3.932, "c": 6.689, "beta": 105.28}, "sites": [["Y", "4i", 0.199, 0, 0.2472], ["S", "4i", 0.109, 0, 0.8247], ["F", "4i", 0.3397, 0, 0.5886]], "relaxed_in": "r²SCAN", "starting_structure": "a calculated one from the Alexandria database"}, "values": {"electron_mass_mₑ": 0.9, "electron_masses_by_direction_mₑ": {"along a": 0.54, "along b": 0.87, "normal to the ab plane": 3.0}, "electron_density_of_states_mass_mₑ": 1.1, "effective_density_of_conduction_states_at_300_K_per_cm3": 2.7e+19, "conduction_bottom_at": "zone-boundary point k = (1, 0, 0)", "distance_to_the_next_conduction_band_eV": 0.88, "hole_mass_mₑ": 1.2, "hole_masses_by_direction_mₑ": {"along b": 0.77, "along a": 0.93, "normal to the ab plane": 27}, "hole_density_of_states_mass_mₑ": 2.1, "effective_density_of_valence_states_at_300_K_per_cm3": 7.5e+19, "valence_top_at": "zone-boundary point k = (1, 0, 0)", "distance_to_the_next_valence_band_eV": 0.23}, "ground_state": {"method": "r²SCAN", "program": "dft", "energy_above_hull_meV_per_atom": 70, "magnetic_order": "none"}, "notes_on_the_results": {"notes": ["The remaining notes are on the crystal's structure and ground state.", "The crystal lies 70 meV per atom above another structure of this formula, one from the Materials Project in space group P4/nmm."]}, "run_times": {"this_property": ["r²SCAN single point with band energies, 3 runs (6 atoms, 100 k-points): from 5 s (bands at 134 k-points) to 7 s (bands at 286 k-points) on 4 vCPUs (AMD EPYC), summing to 18 s.", "r²SCAN single point with band energies, 2 runs (6 atoms, 100 k-points, bands at 320 k-points): 8 to 11 s each on 16 vCPUs (Intel Xeon).", "BoltzTraP2, band interpolation and Boltzmann transport (6 atoms, 3 bands, 654 irreducible k-points): 9 s on 4 vCPUs (AMD EPYC).", "Together these used 6.9 vCPU-minutes."]}}